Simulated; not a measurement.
{"series": "The ions of HfCl(NMe2)ₙ, in the gas", "what_changes": "the number of NMe2 ligands, n", "about": "These values are gathered from the members' own records, and the series may have further members that aren't given here. A pair of members is compared in the methods that have both. The methods disagree on it if two put it in opposite orders, each by more than any stated margin, and it's otherwise too close to tell if one is within that margin. Signs are counted likewise. A percentage is null where the mean size is within the margin. Agreement between methods doesn't show that they're right.", "quantities": [{"quantity": "the vertical ionisation energy, in eV", "methods_and_checks": ["Single points in PySCF, in a triple-zeta basis with diffuse functions (quadruple zeta for CCSD(T)), on ωB97X-D3(BJ) structures, with a shared spin–orbit shift and, unless the value is vertical, zero-point energy. A member may never have been made. The check that follows covers only the members that are marked as within it. On 24 measured vertical ionisation energies of transition metals' compounds (d⁰ and d¹⁰ halides and oxides, metallocenes and two carbonyls), ωB97M-V is off by a mean of 0.22 eV (2.3%), which passes the limit of 5% that was set beforehand, as do its trends."], "members": [{"member": "HfCl", "note": "The spin–orbit shift, which is only rough for a transition metal's ions, is 0.11 eV for this value. In ωB97M-V, HfCl⁺ at the neutral's structure is a mixture of spins (⟨S²⟩ is 0.46, against 0.00 for a pure singlet), and no energy is corrected for that. Its own record has more doubts.", "ωB97M-V": 7.12, "PBE0-D3(BJ)": 7.05, "r²SCAN-D4": 6.94, "B2GP-PLYP-D3(BJ)": 7.09, "CCSD(T)": 7.19}, {"member": "HfCl(NMe2)", "ωB97M-V": 6.94, "PBE0-D3(BJ)": 6.66, "r²SCAN-D4": 6.73, "B2GP-PLYP-D3(BJ)": 6.76, "CCSD(T)": 6.97}, {"member": "HfCl(NMe2)2", "ωB97M-V": 6.15, "PBE0-D3(BJ)": 6.17, "r²SCAN-D4": 6.22, "B2GP-PLYP-D3(BJ)": 6.08}, {"member": "HfCl(NMe2)3", "ωB97M-V": 8.18, "PBE0-D3(BJ)": 7.82, "r²SCAN-D4": 7.49, "B2GP-PLYP-D3(BJ)": 8.16}], "agreement": {"margin": 0.05, "all methods": {"on_each_member's_sign": {"agree": 4, "disagree": 0}, "on_each_pair's_order": {"agree": 6, "disagree": 0}}, "PBE0-D3(BJ) against ωB97M-V": {"on_each_member's_sign": {"agree": 4, "disagree": 0}, "on_each_pair's_order": {"agree": 6, "disagree": 0}, "mean_difference": -0.173, "mean_absolute_difference_as_percent_of_the_mean_size": 2.6, "mean_absolute_difference_in_changes_between_members_as_percent_of_their_mean_size": 21.5}, "r²SCAN-D4 against ωB97M-V": {"on_each_member's_sign": {"agree": 4, "disagree": 0}, "on_each_pair's_order": {"agree": 6, "disagree": 0}, "mean_difference": -0.252, "mean_absolute_difference_as_percent_of_the_mean_size": 4.1, "mean_absolute_difference_in_changes_between_members_as_percent_of_their_mean_size": 36.8}, "B2GP-PLYP-D3(BJ) against ωB97M-V": {"on_each_member's_sign": {"agree": 4, "disagree": 0}, "on_each_pair's_order": {"agree": 6, "disagree": 0}, "mean_difference": -0.075, "mean_absolute_difference_as_percent_of_the_mean_size": 1.1, "mean_absolute_difference_in_changes_between_members_as_percent_of_their_mean_size": 8.3}, "CCSD(T) against ωB97M-V": {"on_each_member's_sign": {"agree": 2, "disagree": 0}, "on_each_pair's_order": {"agree": 1, "disagree": 0}, "mean_difference": 0.05, "mean_absolute_difference_as_percent_of_the_mean_size": 0.7, "mean_absolute_difference_in_changes_between_members_as_percent_of_their_mean_size": 22.2}}}, {"quantity": "the adiabatic ionisation energy, in eV", "methods_and_checks": ["Single points in PySCF, in a triple-zeta basis with diffuse functions (quadruple zeta for CCSD(T)), on ωB97X-D3(BJ) structures, with a shared spin–orbit shift and, unless the value is vertical, zero-point energy. A member may never have been made. Each ion has the lowest form that any start reached. Other isomers weren't searched for, and may lie lower. The check that follows covers only the members that are marked as within it. On 23 measured adiabatic ionisation energies of transition metals' compounds (small oxides, carbonyls, Cp compounds and three monofluorides), ωB97M-V is off by a mean of 0.22 eV (2.9%), which passes the limit of 5% that was set beforehand, as do its trends."], "members": [{"member": "HfCl", "note": "The spin–orbit shift, which is only rough for a transition metal's ions, is 0.11 eV for this value. In the reference determinant of B2GP-PLYP-D3(BJ), HfCl is a mixture of spins (⟨S²⟩ is 0.90, against 0.75 for a pure doublet), which makes B2GP-PLYP-D3(BJ) less sure. Its own record has more doubts.", "ωB97M-V": 6.98, "PBE0-D3(BJ)": 6.92, "r²SCAN-D4": 6.83, "B2GP-PLYP-D3(BJ)": 6.97, "CCSD(T)": 7.07}, {"member": "HfCl(NMe2)", "ωB97M-V": 6.64, "PBE0-D3(BJ)": 6.35, "r²SCAN-D4": 6.34, "B2GP-PLYP-D3(BJ)": 6.48, "CCSD(T)": 6.71}, {"member": "HfCl(NMe2)2", "ωB97M-V": 5.97, "PBE0-D3(BJ)": 5.97, "r²SCAN-D4": 5.99, "B2GP-PLYP-D3(BJ)": 5.91}, {"member": "HfCl(NMe2)3", "ωB97M-V": 7.47, "PBE0-D3(BJ)": 7.25, "r²SCAN-D4": 7.12, "B2GP-PLYP-D3(BJ)": 7.43}], "agreement": {"margin": 0.05, "all methods": {"on_each_member's_sign": {"agree": 4, "disagree": 0}, "on_each_pair's_order": {"agree": 6, "disagree": 0}}, "PBE0-D3(BJ) against ωB97M-V": {"on_each_member's_sign": {"agree": 4, "disagree": 0}, "on_each_pair's_order": {"agree": 6, "disagree": 0}, "mean_difference": -0.143, "mean_absolute_difference_as_percent_of_the_mean_size": 2.1, "mean_absolute_difference_in_changes_between_members_as_percent_of_their_mean_size": 21.3}, "r²SCAN-D4 against ωB97M-V": {"on_each_member's_sign": {"agree": 4, "disagree": 0}, "on_each_pair's_order": {"agree": 6, "disagree": 0}, "mean_difference": -0.195, "mean_absolute_difference_as_percent_of_the_mean_size": 3.0, "mean_absolute_difference_in_changes_between_members_as_percent_of_their_mean_size": 26.0}, "B2GP-PLYP-D3(BJ) against ωB97M-V": {"on_each_member's_sign": {"agree": 4, "disagree": 0}, "on_each_pair's_order": {"agree": 6, "disagree": 0}, "mean_difference": -0.0675, "mean_absolute_difference_as_percent_of_the_mean_size": 1.0, "mean_absolute_difference_in_changes_between_members_as_percent_of_their_mean_size": 9.7}, "CCSD(T) against ωB97M-V": {"on_each_member's_sign": {"agree": 2, "disagree": 0}, "on_each_pair's_order": {"agree": 1, "disagree": 0}, "mean_difference": 0.08, "mean_absolute_difference_as_percent_of_the_mean_size": 1.2, "mean_absolute_difference_in_changes_between_members_as_percent_of_their_mean_size": 5.9}}}, {"quantity": "the adiabatic electron affinity, in eV", "methods_and_checks": ["Single points in PySCF, in a triple-zeta basis with diffuse functions (quadruple zeta for CCSD(T)), on ωB97X-D3(BJ) structures, with a shared spin–orbit shift and, unless the value is vertical, zero-point energy. A member may never have been made. Each ion has the lowest form that any start reached. Other isomers weren't searched for, and may lie lower. The check that follows covers only the members that are marked as within it. On 36 measured adiabatic electron affinities of transition metals' compounds (mostly oxides and carbonyls, with only two halides), ωB97M-V is off by a mean of 0.20 eV (9.8%), which passes the limit of 12% that was set beforehand, as do its trends."], "members": [{"member": "HfCl", "note": "The spin–orbit shift, which is only rough for a transition metal's ions, is 0.14 eV for this value. In the reference determinant of B2GP-PLYP-D3(BJ), HfCl is a mixture of spins (⟨S²⟩ is 0.90, against 0.75 for a pure doublet), which makes B2GP-PLYP-D3(BJ) less sure.", "ωB97M-V": 0.33, "PBE0-D3(BJ)": 0.51, "r²SCAN-D4": 0.6, "B2GP-PLYP-D3(BJ)": 0.36, "CCSD(T)": 0.38}, {"member": "HfCl(NMe2)", "ωB97M-V": 0.55, "PBE0-D3(BJ)": 0.66, "r²SCAN-D4": 0.6, "B2GP-PLYP-D3(BJ)": 0.56, "CCSD(T)": 0.54}, {"member": "HfCl(NMe2)2", "ωB97M-V": 0.46, "PBE0-D3(BJ)": 0.35, "r²SCAN-D4": 0.3, "B2GP-PLYP-D3(BJ)": 0.48}, {"member": "HfCl(NMe2)3", "note": "In ωB97M-V the anion lies above the neutral and a free electron, so it's at best metastable.", "ωB97M-V": -0.43, "PBE0-D3(BJ)": -0.4, "r²SCAN-D4": -0.34, "B2GP-PLYP-D3(BJ)": -0.5}], "agreement": {"margin": 0.05, "all methods": {"on_each_member's_sign": {"agree": 4, "disagree": 0}, "on_each_pair's_order": {"agree": 4, "disagree": 1, "too_close_to_tell": 1}}, "PBE0-D3(BJ) against ωB97M-V": {"on_each_member's_sign": {"agree": 4, "disagree": 0}, "on_each_pair's_order": {"agree": 5, "disagree": 1}, "mean_difference": 0.0525, "mean_absolute_difference_as_percent_of_the_mean_size": 24.3, "mean_absolute_difference_in_changes_between_members_as_percent_of_their_mean_size": 30.9}, "r²SCAN-D4 against ωB97M-V": {"on_each_member's_sign": {"agree": 4, "disagree": 0}, "on_each_pair's_order": {"agree": 4, "disagree": 1, "too_close_to_tell": 1}, "mean_difference": 0.0625, "mean_absolute_difference_as_percent_of_the_mean_size": 32.2, "mean_absolute_difference_in_changes_between_members_as_percent_of_their_mean_size": 43.3}, "B2GP-PLYP-D3(BJ) against ωB97M-V": {"on_each_member's_sign": {"agree": 4, "disagree": 0}, "on_each_pair's_order": {"agree": 6, "disagree": 0}, "mean_difference": -0.0025, "mean_absolute_difference_as_percent_of_the_mean_size": 7.3, "mean_absolute_difference_in_changes_between_members_as_percent_of_their_mean_size": 10.1}, "CCSD(T) against ωB97M-V": {"on_each_member's_sign": {"agree": 2, "disagree": 0}, "on_each_pair's_order": {"agree": 1, "disagree": 0}, "mean_difference": 0.02, "mean_absolute_difference_as_percent_of_the_mean_size": 6.8, "mean_absolute_difference_in_changes_between_members_as_percent_of_their_mean_size": 27.3}}}, {"quantity": "the peak of the total cross section for ionisation by electrons, in Å²", "methods_and_checks": ["The binary-encounter-Bethe (BEB) model, on PySCF's Hartree–Fock orbitals with its threshold moved to DFT's ionisation energy, or on G₀W₀'s levels from ωB97X-D3(BJ). Both have core potentials beyond Ne. On 1 measured peak cross section of a transition metal's compound, BEB on Hartree–Fock's levels is off by 0.30 Å² (2.0%), but that is too few to judge."], "members": [{"member": "HfCl", "note": "In the reference determinant of B2GP-PLYP-D3(BJ), HfCl is a mixture of spins (⟨S²⟩ is 0.90, against 0.75 for a pure doublet), which makes B2GP-PLYP-D3(BJ) less sure.", "BEB on Hartree–Fock's levels": 9.36, "BEB on G₀W₀'s levels": 10.0}, {"member": "HfCl(NMe2)", "BEB on Hartree–Fock's levels": 15.8, "BEB on G₀W₀'s levels": 17.8}, {"member": "HfCl(NMe2)2", "BEB on Hartree–Fock's levels": 22.9, "BEB on G₀W₀'s levels": 26.1}, {"member": "HfCl(NMe2)3", "BEB on Hartree–Fock's levels": 30.8, "BEB on G₀W₀'s levels": 34.4}], "agreement": {"BEB on G₀W₀'s levels against BEB on Hartree–Fock's levels": {"on_each_member's_sign": {"agree": 4, "disagree": 0}, "on_each_pair's_order": {"agree": 6, "disagree": 0}, "mean_difference": 2.36, "mean_absolute_difference_as_percent_of_the_mean_size": 12.0, "mean_absolute_difference_in_changes_between_members_as_percent_of_their_mean_size": 14.1}}}, {"quantity": "the mean static electronic polarisability, in Å³", "methods_and_checks": ["ωB97M-V without its VV10 term, in PySCF, with all electrons in x2c-TZVPPall and diffuse functions. The polarisability is the electronic part alone, from the dipole in small static fields. The check that follows covers only the members that are marked as within it. On 16 measured polarisabilities (of hydrides, halides, three metallocenes and OsO4), ωB97M-V is off by a mean of 0.31 Å³ (3.6%), which passes the limit of 6% that was set beforehand, as do its trends."], "members": [{"member": "HfCl", "note": "In the reference determinant of B2GP-PLYP-D3(BJ), HfCl is a mixture of spins (⟨S²⟩ is 0.90, against 0.75 for a pure doublet), which makes B2GP-PLYP-D3(BJ) less sure.", "ωB97M-V": 14.1}, {"member": "HfCl(NMe2)", "ωB97M-V": 17.5}, {"member": "HfCl(NMe2)2", "ωB97M-V": 20.2}, {"member": "HfCl(NMe2)3", "ωB97M-V": 23.9}]}]}